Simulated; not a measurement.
{"formula": "BaP3NO11", "space_group": "P2_1/c", "property": "spin–orbit splittings at the band edges", "method": {"name": "r²SCAN with spin–orbit coupling", "program": "dft", "known_error": "In our tests on 11 semiconductors with no atom heavier than tellurium, r²SCAN's split-off energies were typically 5% under the measured ones (in Carrier and Wei, arXiv:cond-mat/0403409), while its gaps are usually too narrow, and its spin splittings have had only one test against measurement (Sakano et al., arXiv:1205.3005)."}, "notes": ["The bands, and so the gap, were made self-consistent with spin–orbit coupling, with no atom moved.", "The crystal has an inversion, which with time reversal keeps every level twofold, so no band's spins are split.", "Coordinates of k are in the reciprocal axes of the conventional cell.", "The remaining notes are on the crystal's structure and ground state.", "The gap in r²SCAN is typically 20 to 30% too narrow, by our tests."], "caution": "The crystal's structure or ground state is in some doubt; see the notes after the results.", "values": {"r²SCAN_gap_without_the_coupling_eV": 3.62, "r²SCAN_gap_with_the_coupling_eV": 3.62, "valence_top_at": "near k = (0.5, 0, −0.33)", "conduction_bottom_at": "near k = (0.08, 0, 0.42)", "valence_spin_splitting_meV": 0, "valence_spin_splitting_coefficient_α_eV_Å": 0, "conduction_spin_splitting_meV": 0, "conduction_spin_splitting_coefficient_α_eV_Å": 0}, "structure": {"cell": {"a": 7.173, "b": 12.666, "c": 12.541, "beta": 113.88}, "sites": [["Ba", "4e", 0.1312, 0.0568, 0.369], ["P", "4e", 0.1534, 0.6722, 0.6643], ["P", "4e", 0.0838, 0.6395, 0.4247], ["P", "4e", 0.3082, 0.6723, 0.0575], ["N", "4e", 0.3015, 0.2727, 0.603], ["O", "4e", 0.0338, 0.2366, 0.8654], ["O", "4e", 0.1514, 0.1531, 0.1483], ["O", "4e", 0.1237, 0.5984, 0.5503], ["O", "4e", 0.168, 0.5826, 0.0498], ["O", "4e", 0.2365, 0.6031, 0.7672], ["O", "4e", 0.1567, 0.5687, 0.3569], ["O", "4e", 0.2693, 0.1826, 0.6079], ["O", "4e", 0.1841, 0.7478, 0.9455], ["O", "4e", 0.3351, 0.7506, 0.1635], ["O", "4e", 0.4134, 0.1724, 0.0838], ["O", "4e", 0.4896, 0.1476, 0.4408]], "relaxed_in": "r²SCAN", "starting_structure": "a calculated one from the Materials Project"}, "ground_state": {"method": "r²SCAN", "program": "dft", "energy_above_hull_meV_per_atom": 41, "magnetic_order": "none"}, "notes_on_the_results": {"notes": ["Without the coupling, neither edge is a threefold level that lies clear of the other bands, so no split-off energy is given.", "The remaining notes are on the crystal's structure and ground state.", "The crystal's relaxation moved far from the starting structure."]}, "run_times": {"this_property": ["r²SCAN+SOC single point with band energies (64 atoms, 12 k-points, with a search for the band edges over many further k-points): 95 s on 16 vCPUs (Intel Xeon)."]}}